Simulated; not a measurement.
{"material": "amorphous SiO₂/largely crystalline HfO₂ with an oxide layer of 75% Bi and 25% La", "family": "dipole layers between amorphous silica and largely crystalline hafnia", "design": {"dopant": "La", "codopant": "Bi", "share": 75}, "added_cations_1e14_per_cm2": {"Bi": 5.44, "La": 1.81}, "method": "Learned potentials made this structure. NEP89 quenched the two films, and PET-MAD relaxed them, and then, with every mass set to 25 u, melted the middle of the stack at 5000 K, held it at 3200 K for 4.5 ps, cooled it to 1400 K in 9 ps and then to 100 K, and relaxed it. r²SCAN at 500 eV (PAW, Γ point, dipole correction) then relaxed it for up to 12 steps, towards 0.12 eV/Å. Atoms tagged 0 stayed where the potentials put them, and those tagged 2 moved as one body. The undoped stacks' and crystalline oxides' values were calculated beforehand in the DFT code, with the same PAW files. A threshold shift is the vacuum step of a blank, which is the same stack with a layer of HfO₂, less this stack's.", "check_against_measurements": "This method missed its check: for six elements, differences between mean shifts were 0.32 V off, where 0.25 was allowed and predicting no change gives 0.44. That supports a large change's direction, and not its size. The other quantities are unchecked. No measured shift was compared for Bi.", "limits": "There is no silicon channel, gate metal or fixed charge, and the layer was put at the interface by hand. The potentials have no explicit long-range electrostatics. PET-MAD's energies favour large dipoles more than r²SCAN's do, so it probably exaggerates differences between layers. The slab's free faces can set its gap. The melt's height is fixed by an assumed volume for each oxide, which the added thickness mostly repeats.", "note": "This is one small glass. Its step scatters from glass to glass by 0.6 to 1.2 V, depending on the layer, so only the mean of many is a prediction. A state's shares are as the DFT code divides it among the atoms, and another division would give other shares.", "zero_of_the_shifts": "The blank only adds HfO₂ to HfO₂, which should shift nothing, yet its vacuum step lies 0.26 ± 0.05 V from that of the stack with no layer, for an unknown cause. So the zero of these shifts is unsure by about that much, and those from the blank were mostly more negative than the measured ones.", "threshold_shift_of_all_cells_V": {"mean": -0.705, "standard_error": 0.06, "cells": 126, "mean_from_the_stack_with_no_layer": -0.448}, "r2SCAN": {"vacuum_step_hafnia_less_silica_eV": -1.384, "slab_gap_eV": 3.047, "highest_filled_state_shares": {"Si": 0.04, "O": 0.94, "Hf": 0.0, "Bi": 0.0, "La": 0.02}, "lowest_empty_state_shares": {"Si": 0.01, "O": 0.42, "Hf": 0.04, "Bi": 0.52, "La": 0.01}, "threshold_shift_V": -0.457, "largest_force_left_eV_per_angstrom": 0.065, "dopants": {"Bi": {"effective_coordination_number": 3.47, "oxygen_bond_angstrom": 2.167, "share_of_its_oxygens_on_Si": 0.42, "share_of_its_oxygens_on_Hf": 0.63}, "La": {"effective_coordination_number": 4.62, "oxygen_bond_angstrom": 2.37, "share_of_its_oxygens_on_Si": 0.5, "share_of_its_oxygens_on_Hf": 0.5}}, "Si_O_Si_bridges": 42, "oxygens_on_one_Si": 12, "O_O_bonds": 0}, "structure_from_the_learned_potentials": {"cell_angstrom": [10.5, 10.5, 30.0], "elements": "Si O O O O Si Si O O O Si O Si O O Si Si O Si Si O O O O O O O Si O O Si O O O O O O O Si O Si Si O O Si O Si O O O O Si O O O O Si O O O Si O O Si O O Si O O Si Si Si O O O O Hf O O Hf Hf O O O O O Hf O O O O O Hf O O O Hf O O O O O O Hf O O Hf Hf Hf O O O O O Hf O O Hf Hf Hf O O Hf O O Hf O O O O Hf Hf O O Hf O Hf O Hf Hf O Hf Hf O Bi O O O O Bi O O Bi O La O Bi Bi O Bi O O O La", "tags": "11111010010010001101010101001101001111001001101010010010000111100101101111211121121112111212112221221111212212122111111222222121212211222212222211111111111111111111", "positions_angstrom": [[10.495, 3.08, 15.984], [6.436, 7.584, 12.288], [2.024, 9.481, 12.291], [5.628, 8.211, 14.828], [0.405, 4.318, 16.971], [1.683, 9.349, 6.135], [9.196, 6.85, 9.844], [3.358, 4.165, 8.731], [4.925, 0.256, 5.893], [8.243, 7.997, 10.471], [9.61, 0.079, 6.32], [5.833, 0.377, 8.36], [4.833, 2.244, 11.093], [0.012, 7.313, 9.012], [5.95, 8.423, 5.564], [5.747, 9.278, 8.63], [7.682, 2.505, 10.163], [4.847, 3.798, 11.458], [7.364, 8.308, 6.408], [8.666, 0.58, 12.339], [2.105, 6.207, 7.979], [8.9, 3.166, 15.66], [8.967, 1.576, 6.142], [0.701, 4.271, 12.511], [4.511, 8.769, 7.684], [5.789, 8.927, 10.198], [7.072, 8.589, 7.991], [4.584, 9.181, 6.09], [7.522, 4.062, 10.413], [1.278, 1.608, 12.29], [1.116, 0.447, 8.44], [3.022, 3.174, 13.422], [8.209, 4.13, 6.832], [3.106, 8.949, 5.412], [7.149, 8.94, 17.143], [1.399, 6.856, 12.397], [8.689, 1.762, 11.225], [7.451, 10.032, 12.009], [8.014, 2.541, 7.064], [8.266, 6.064, 8.732], [5.346, 7.348, 13.529], [0.682, 6.831, 7.607], [0.907, 7.991, 6.529], [10.038, 10.212, 12.125], [7.02, 8.71, 11.254], [1.533, 2.036, 8.425], [1.442, 2.988, 13.149], [8.243, 2.182, 8.636], [1.465, 5.14, 10.28], [2.145, 10.183, 7.447], [6.48, 2.259, 6.656], [1.034, 0.11, 11.644], [10.131, 0.107, 7.877], [10.202, 5.732, 6.951], [8.508, 1.115, 13.84], [7.892, 6.78, 6.238], [8.597, 5.654, 7.182], [3.987, 2.076, 7.465], [8.492, 9.428, 6.0], [9.711, 6.024, 11.146], [4.052, 1.994, 13.861], [3.863, 6.328, 9.957], [6.235, 1.79, 10.429], [5.31, 1.259, 7.097], [0.48, 10.253, 5.441], [3.602, 1.908, 10.062], [3.064, 2.584, 8.664], [1.176, 0.034, 10.024], [2.007, 8.186, 14.623], [2.675, 5.5, 9.298], [2.325, 8.046, 13.023], [0.715, 5.608, 11.615], [1.802, 0.094, 18.944], [4.863, 2.785, 18.424], [1.792, 9.249, 22.774], [8.756, 0.013, 19.0], [7.027, 9.326, 19.235], [6.691, 4.94, 16.588], [8.791, 9.249, 22.773], [3.489, 9.279, 19.183], [1.743, 6.833, 20.522], [3.543, 8.923, 24.587], [1.6, 5.489, 18.973], [3.462, 5.415, 17.189], [0.054, 0.133, 20.869], [1.788, 1.276, 22.573], [10.487, 4.016, 19.221], [0.128, 1.584, 16.63], [3.514, 5.37, 20.833], [5.292, 3.997, 22.773], [6.97, 2.135, 17.088], [8.792, 4.001, 22.776], [5.374, 6.634, 20.482], [5.274, 8.031, 18.894], [3.541, 1.23, 24.527], [0.04, 6.482, 24.537], [3.543, 10.362, 23.056], [10.476, 5.33, 20.89], [7.042, 6.481, 24.532], [1.793, 4.001, 22.771], [8.686, 5.248, 18.868], [7.004, 0.174, 20.903], [3.548, 0.126, 20.86], [5.254, 1.528, 20.457], [0.044, 3.671, 24.586], [7.079, 7.908, 20.645], [5.291, 7.776, 24.163], [0.041, 10.364, 23.057], [7.112, 3.848, 18.42], [7.04, 3.671, 24.588], [8.937, 2.779, 18.725], [0.041, 8.924, 24.586], [8.789, 1.277, 22.576], [3.512, 7.874, 20.663], [3.507, 4.188, 19.146], [0.857, 3.007, 14.645], [5.199, 2.649, 14.881], [8.749, 1.51, 20.384], [8.73, 6.576, 20.468], [8.791, 7.777, 24.163], [8.793, 6.528, 22.579], [3.543, 6.481, 24.535], [5.291, 2.525, 24.162], [5.289, 1.276, 22.576], [0.041, 1.231, 24.529], [1.812, 1.53, 20.43], [7.04, 8.922, 24.587], [0.01, 7.909, 20.68], [5.289, 6.524, 22.579], [10.334, 9.16, 17.018], [8.792, 2.526, 24.162], [1.791, 7.778, 24.166], [5.46, 5.226, 19.006], [7.064, 5.439, 21.01], [0.042, 5.116, 23.063], [5.293, 9.247, 22.77], [3.542, 5.114, 23.061], [7.042, 1.23, 24.533], [0.067, 9.36, 19.214], [7.042, 5.113, 23.061], [1.79, 6.528, 22.582], [1.792, 2.526, 24.158], [7.043, 10.364, 23.059], [3.541, 3.672, 24.586], [8.821, 7.778, 16.753], [5.313, 0.118, 18.911], [6.919, 2.66, 20.187], [0.012, 2.617, 20.691], [3.398, 0.857, 14.806], [2.009, 9.975, 15.854], [1.753, 8.058, 18.802], [3.888, 7.629, 12.848], [5.054, 1.315, 16.895], [1.818, 2.98, 18.938], [5.253, 7.05, 16.738], [3.605, 2.691, 20.662], [1.602, 6.218, 16.971], [8.624, 0.982, 16.029], [4.658, 1.385, 12.488], [6.812, 4.115, 14.656], [8.855, 7.931, 18.84], [5.542, 5.768, 13.886], [3.547, 9.129, 17.072], [5.839, 5.563, 10.697]]}, "structure_after_r2SCAN": {"cell_angstrom": [10.5, 10.5, 30.0], "elements": "Si O O O O Si Si O O O Si O Si O O Si Si O Si Si O O O O O O O Si O O Si O O O O O O O Si O Si Si O O Si O Si O O O O Si O O O O Si O O O Si O O Si O O Si O O Si Si Si O O O O Hf O O Hf Hf O O O O O Hf O O O O O Hf O O O Hf O O O O O O Hf O O Hf Hf Hf O O O O O Hf O O Hf Hf Hf O O Hf O O Hf O O O O Hf Hf O O Hf O Hf O Hf Hf O Hf Hf O Bi O O O O Bi O O Bi O La O Bi Bi O Bi O O O La", "tags": "11111010010010001101010101001101001111001001101010010010000111100101101111211121121112111212112221221111212212122111111222222121212211222212222211111111111111111111", "positions_angstrom": [[10.135, 2.952, 15.832], [6.376, 7.484, 12.252], [1.902, 9.377, 12.272], [5.439, 8.193, 14.73], [-0.006, 4.194, 16.828], [1.683, 9.349, 6.135], [9.183, 6.856, 9.83], [3.358, 4.165, 8.731], [4.925, 0.256, 5.893], [8.207, 7.974, 10.468], [9.61, 0.079, 6.32], [5.833, 0.377, 8.36], [4.814, 2.202, 11.108], [0.012, 7.313, 9.012], [5.95, 8.423, 5.564], [5.747, 9.278, 8.63], [7.672, 2.45, 10.167], [4.892, 3.735, 11.565], [7.364, 8.308, 6.408], [8.628, 0.429, 12.284], [2.105, 6.207, 7.979], [8.556, 3.027, 15.453], [8.967, 1.576, 6.142], [0.508, 4.146, 12.412], [4.511, 8.769, 7.684], [5.736, 8.88, 10.183], [7.072, 8.589, 7.991], [4.584, 9.181, 6.09], [7.528, 4.009, 10.432], [1.071, 1.466, 12.25], [1.116, 0.447, 8.44], [2.795, 3.066, 13.314], [8.209, 4.13, 6.832], [3.106, 8.949, 5.412], [6.706, 8.827, 17.003], [1.336, 6.714, 12.362], [8.643, 1.667, 11.229], [7.336, 9.962, 12.011], [8.014, 2.541, 7.064], [8.266, 6.064, 8.732], [5.211, 7.311, 13.436], [0.682, 6.831, 7.607], [0.907, 7.991, 6.529], [9.923, 10.0, 11.917], [6.952, 8.639, 11.238], [1.533, 2.036, 8.425], [1.212, 2.86, 13.078], [8.243, 2.182, 8.636], [1.446, 5.076, 10.24], [2.145, 10.183, 7.447], [6.48, 2.259, 6.656], [0.93, -0.022, 11.576], [10.131, 0.107, 7.877], [10.202, 5.732, 6.951], [8.625, 0.833, 13.823], [7.892, 6.78, 6.238], [8.597, 5.654, 7.182], [3.987, 2.076, 7.465], [8.492, 9.428, 6.0], [9.659, 5.985, 11.105], [3.816, 1.885, 13.765], [3.841, 6.32, 9.99], [6.211, 1.757, 10.43], [5.31, 1.259, 7.097], [0.48, 10.253, 5.441], [3.588, 1.93, 10.063], [3.064, 2.584, 8.664], [1.204, -0.035, 9.985], [1.945, 8.022, 14.549], [2.675, 5.5, 9.298], [2.239, 7.932, 12.944], [0.641, 5.498, 11.552], [1.368, -0.079, 18.777], [4.363, 2.548, 18.226], [1.356, 9.088, 22.579], [8.329, -0.14, 18.807], [6.596, 9.16, 19.069], [6.346, 4.836, 16.458], [8.354, 9.088, 22.577], [3.073, 9.131, 19.01], [1.324, 6.67, 20.331], [3.106, 8.762, 24.391], [1.202, 5.32, 18.791], [3.047, 5.296, 16.987], [-0.393, -0.027, 20.673], [1.352, 1.116, 22.377], [10.085, 3.85, 19.052], [-0.241, 1.487, 16.544], [3.085, 5.21, 20.637], [4.855, 3.837, 22.577], [6.615, 2.052, 16.993], [8.356, 3.84, 22.58], [4.937, 6.453, 20.283], [4.836, 7.84, 18.704], [3.105, 1.069, 24.331], [-0.396, 6.322, 24.342], [3.107, 10.201, 22.861], [10.059, 5.178, 20.702], [6.606, 6.32, 24.337], [1.356, 3.84, 22.576], [8.29, 5.1, 18.684], [6.585, 0.013, 20.721], [3.118, -0.028, 20.672], [4.816, 1.374, 20.272], [-0.392, 3.51, 24.39], [6.656, 7.73, 20.452], [4.855, 7.616, 23.967], [-0.396, 10.203, 22.862], [6.726, 3.729, 18.29], [6.604, 3.51, 24.392], [8.535, 2.624, 18.58], [-0.396, 8.764, 24.39], [8.353, 1.116, 22.38], [3.074, 7.725, 20.484], [3.079, 4.008, 18.945], [0.605, 2.872, 14.562], [4.918, 2.551, 14.811], [8.327, 1.347, 20.206], [8.312, 6.419, 20.27], [8.354, 7.616, 23.968], [8.356, 6.368, 22.383], [3.107, 6.32, 24.339], [4.855, 2.365, 23.967], [4.853, 1.115, 22.381], [-0.395, 1.07, 24.334], [1.382, 1.369, 20.246], [6.603, 8.762, 24.392], [-0.402, 7.759, 20.475], [4.853, 6.363, 22.384], [9.906, 9.063, 16.806], [8.355, 2.365, 23.966], [1.354, 7.617, 23.971], [5.017, 5.027, 18.824], [6.643, 5.261, 20.797], [-0.394, 4.955, 22.868], [4.856, 9.087, 22.575], [3.106, 4.954, 22.866], [6.606, 1.069, 24.338], [-0.358, 9.203, 19.011], [6.606, 4.952, 22.865], [1.354, 6.368, 22.386], [1.355, 2.365, 23.963], [6.606, 10.203, 22.864], [3.105, 3.511, 24.391], [8.371, 7.699, 16.525], [4.895, -0.067, 18.759], [6.48, 2.495, 20.006], [-0.401, 2.459, 20.532], [3.124, 0.74, 14.674], [1.678, 9.866, 15.638], [1.34, 7.873, 18.572], [3.801, 7.599, 12.688], [4.77, 1.105, 16.716], [1.391, 2.804, 18.758], [4.85, 6.88, 16.523], [3.176, 2.545, 20.492], [1.188, 6.105, 16.812], [8.31, 0.832, 15.987], [4.534, 1.287, 12.443], [6.517, 4.01, 14.541], [8.45, 7.764, 18.624], [5.308, 5.754, 13.895], [3.159, 9.104, 16.913], [5.822, 5.485, 10.642]]}, "run_times": ["melt and quench of 2 cells with the learned potential PET-MAD, 64 runs (164 atoms): 2,636 to 8,797 s each on 4 vCPUs (AMD EPYC, Intel Xeon).", "r²SCAN relaxation, 127 runs (164 atoms): 116 to 1,249 s each on 16 vCPUs (AMD EPYC, Intel Xeon).", "HSE06 single point, 4 runs (164 atoms): 659 to 1,110 s each on 16 vCPUs (Intel Xeon)."]}